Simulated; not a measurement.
{"formula": "Nd3Os2O10", "space_group": "C2/m", "property": "band gap", "method": {"name": "HSE06, without phonons or spin–orbit coupling", "program": "our DFT code", "known_error": "In our tests HSE06 left no gap in two magnets that are measured to have one of about 1 eV or more."}, "notes": ["The calculation keeps the crystal's symmetry, so it could miss a gap that needs orbitals or charges to order, or atoms to pair.", "Spin–orbit coupling, which is left out, can open a gap in a partly filled 4d or 5d shell.", "An atomic sphere holds only a third to three quarters of a 4d or 5d ion's spin.", "The remaining notes are on the crystal's structure and ground state.", "Nd is calculated as trivalent, with its 4f electrons held in the core, so their moment and levels are left out. Its PAW file is pslibrary's, regenerated with an added f projector that was set by agreement with VASP.", "Without a U, r²SCAN can turn an insulating oxide or halide with moments into a metal.", "The ground state's values with spin–orbit coupling are our DFT code's without it, plus the changes that VASP finds in r²SCAN, since our DFT code can't add it with our PAW files that hold 4f electrons in the core.", "The magnetic orders were compared without spin–orbit coupling, which is strong on Os, and can change which is lowest.", "r²SCAN can give a metal moments that are too large, or that the real one lacks, and can choose the wrong order."], "structure": {"cell": {"a": 7.777, "b": 7.828, "c": 6.927, "beta": 115.39}, "sites": [["Nd", "2a", 0, 0, 0], ["Nd", "4h", 0, 0.2555, 0.5], ["Os", "4i", 0.3675, 0, 0.8225], ["O", "4i", 0.094, 0, 0.7155], ["O", "4i", 0.328, 0, 0.526], ["O", "4i", 0.3525, 0, 0.1], ["O", "8j", 0.1396, 0.2592, 0.2148]], "relaxed_in": "r²SCAN", "starting_structure": "a guess, made by putting other elements into another crystal's structure, and relaxing or resizing it with learned potentials"}, "values": {"band_gap_eV": 0.0, "sizes_of_the_largest_moments_within_atomic_spheres_μB": {"Os": 0.68}}, "ground_state": {"method": "r²SCAN", "program": "our DFT code", "energy_above_hull_meV_per_atom": 0, "band_gap_eV": 0.0, "band_gap_with_spin_orbit_eV": 0.0, "magnetic_order_without_4f_moments": "antiferromagnetic"}, "notes_on_the_results": {"notes": ["The valence and conduction bands overlap, by at least 0.03 eV."]}, "run_times": {"this_property": ["Our DFT code, HSE06 single point with band energies, 2 runs (30 atoms, 48 k-points, bands at 9 k-points, spin-polarised): 15 to 20 min each on 32 vCPUs (Intel Xeon).", "Our DFT code, PBEsol+U single point, 4 runs (30 atoms, 9 k-points, spin-polarised): 19 to 61 s each on 4 vCPUs (Intel Xeon), summing to 2.5 min.", "Our DFT code, PBEsol+U search for the lowest filling of the orbitals (30 atoms, 9 k-points, spin-polarised, light settings): 2.3 min on 4 vCPUs (Intel Xeon).", "Together these used 19 vCPU-hours."]}}